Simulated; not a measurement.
{"formula": "SrFe2Al10", "space_group": "Cmcm", "property": "altermagnetism and spin splitting", "method": {"name": "r²SCAN", "program": "The DFT code and BoltzTraP2 26.3.1", "known_error": "Its classing of a given order agreed with a second analysis for all 137 antiferromagnets in our tests, and r²SCAN overstated the largest splitting by 40% in the one metal that we set against photoemission (Yang et al., arXiv:2405.12575)."}, "notes": ["The remaining notes are on the crystal's structure and ground state.", "r²SCAN puts the magnetic metals Cr, Fe and Co too low in energy beside many of their compounds, so one that has been made can seem unstable, most of all where that element is among its competing phases.", "r²SCAN can give a metal moments that are too large, or that the real one lacks, and can choose the wrong order."], "caution": "Some of these results are doubtful; see the notes after them.", "structure": {"cell": {"a": 9.022, "b": 10.223, "c": 9.099}, "sites": [["Sr", "4c", 0, 0.1179, 0.25], ["Fe", "8d", 0.25, 0.25, 0], ["Al", "8e", 0.2319, 0, 0], ["Al", "8f", 0, 0.1699, 0.6], ["Al", "8f", 0, 0.3794, 0.0561], ["Al", "8g", 0.1489, 0.6236, 0.25], ["Al", "8g", 0.2321, 0.3588, 0.25]], "relaxed_in": "r²SCAN", "starting_structure": "a calculated one from the Alexandria database"}, "values": {"is_altermagnet": true, "largest_spin_moment_within_a_sphere_μB": 1.6, "wave_type": "d", "mean_splitting_in_the_top_1_eV_of_filled_states_eV": 0.044, "mean_splitting_in_the_bottom_1_eV_of_empty_states_eV": 0.053, "largest_splitting_in_those_filled_states_eV": 0.307, "largest_spin_polarisation_of_a_current_percent": 13, "is_clearly_below_other_sorts_of_order": false, "best_other_order_less_best_altermagnet_meV_per_magnetic_atom": 3.8}, "ground_state": {"method": "r²SCAN", "program": "dft", "energy_above_hull_meV_per_atom": 33, "magnetic_order": "antiferromagnetic"}, "notes_on_the_results": {"notes": ["In the calculated order, spins are parallel out to 4.51 Å, and opposed in all of the Fe–Fe pairs at 4.55 Å and in none at 5.11 Å. The real crystal's pattern can be another.", "It is an altermagnet, of d-wave type. No translation or inversion takes one spin's atoms to the other's, but a twofold rotation does. So the two spins' bands are split, with a sign that changes across two surfaces through Γ. Of the orders that were searched, the best that isn't an altermagnet lies within 4 meV per Fe of it, which is too close to rank. That compares the best order of each sort on the structure and k-points of the search's rougher runs, and so leaves out what each gains by relaxing. An order that alternates from cell to cell is no altermagnet. For each of the 5 distinct ways to double the cell, the one that is most like this order was also run, with no atom moved from this order's own relaxed structure. The lowest of those, which alternates across the (111) planes, lies 25 meV per Fe higher. The energy that is given for the best other order counts the lowest of the doubled cells too.", "The splittings leave out spin–orbit coupling, and are between each band and the same band of the other spin at its k-point. A mean splitting is over a mesh of 251 k-points that is skewed to keep off the planes where symmetry allows no splitting. The largest splitting found in the top 1 eV of the filled states is 0.31 eV, between −0.45 and −0.15 eV from the Fermi level, at a point near k = (0.06, 0.34, 0.35). Bands are paired in order of energy, which understates a splitting where they cross. By BoltzTraP2, at 300 K and with one relaxation time for both spins, a current is polarised by up to 13%, one way roughly along [0 1 1] and the other way roughly along [0 1 −1]. Here k is in the reciprocal axes of the conventional cell."]}, "run_times": {"this_property": ["r²SCAN single point with band energies (26 atoms, 240 k-points, bands at 125 k-points, spin-polarised): 2.1 min on 16 vCPUs (Intel Xeon).", "BoltzTraP2, band interpolation and Boltzmann transport for one spin (26 atoms, 9 bands, 141 irreducible k-points): 3 s on 16 vCPUs (AMD EPYC).", "r²SCAN single point, 6 runs (spin-polarised): from 50 s (26 atoms, 128 k-points) to 2.6 min (52 atoms, 64 k-points) on 16 vCPUs (Intel Xeon), summing to 9.1 min.", "Together these used 3.0 vCPU-hours."]}}